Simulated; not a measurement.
{"step": "Mo((CH3)3CN)(N(CH3)2)* → Mo(N(CH3)2)* + (CH3)3CN*", "face": "tetragonal MoSi₂(110)", "about": "Part of a network of reactions for the thermal atomic layer deposition of MoSi2 on itself. The slab was cut from the crystal at rev-vdW-DF2's lattice (a = 3.215, c = 7.867 Å), and is 6.8 Å thick, with its lowest 50% of atoms held and Mo and Si outermost. In rev-vdW-DF2 its surface energy is 8% above that of the lowest face that was tried, (112), at chemical potentials midway between those of the film's equilibria with its two neighbouring solids. In rev-vdW-DF2's tests of this slab with Cl, CO and an adatom, a finer k-mesh than the energies' moved an energy of adsorption by up to 0.005 eV (0.2%), a wider cell (where the site was the same) by 0.007 eV (0.3%), and more held layers by 0.04 eV (2.1%), where the percentages are of those energies' mean size. The film is taken to be this form of the crystal, though it may grow in another, or be amorphous.", "method": "Plane-wave PAW DFT in our DFT code. rev-vdW-DF2 made the structures and vibrations, from starts that learned potentials proposed, and r²SCAN+rVV10, optB88-vdW and RPBE are single points on those structures. optB88-vdW is close kin to rev-vdW-DF2, so their agreement shows little, and RPBE has no dispersion, so it binds large fragments too weakly. A star marks what is adsorbed. Each fragment is alone in its cell on a clean face, where a film that grows is crowded and rough. Energies are electronic, with no zero-point energy unless they say so. The slab is Mo28Si56, with its lowest 42 atoms held, in a cell of 1.25 nm² by 25 Å, with a dipole correction. Its k-mesh is 2×2 shifted for structures and 3×3 for energies, which are extrapolated from a Gaussian smearing of 0.2 eV. Each energy had a search for lower electronic states. rev-vdW-DF2's also tested for a magnet, and the other methods have spin only where it found one. Wavenumbers are with the slab held still, so by the reduced mass the stretch of a bond to one of its atoms is too low, by up to about half where that atom is much the lighter. Reactants and products are each at their lowest found, and apart, from runs that aren't among those timed here. Atoms count as bonded within 1.22 times the sum of their covalent radii plus 0.1 Å, and hollows of different stacking aren't told apart.", "search": "The learned potential PET-MAD began 18 scans and 40 guesses with the bonds half made, and refined the lowest, which it also tried at 24 other places. Another learned potential climbed from 32 copies of the lowest tops. DFT tried 2 of the lowest paths, and a lower one may exist. Moves between sites and conformers are taken to be faster than the step. One calculator jumped between all these structures, which is the likely cause of any warning on its trajectory's energy.", "known_errors": ["Against 15 barriers of small molecules on Ru, Rh, Ir and NiAl, derived from measurements (three are those of functionals that match molecular beams, one of them RPBE), the mean absolute error was 0.41 eV (46% of the mean size) in rev-vdW-DF2, 0.50 (55%) in r²SCAN+rVV10, 0.35 (39%) in optB88-vdW and 0.16 (18%) in RPBE. On average rev-vdW-DF2 put the 7 from the gas 0.56 eV (77%) too low, the 5 splittings on the surface 0.29 eV (31%) too low and the 3 recombinations 0.28 eV (22%) too high. In rev-vdW-DF2, 29 differences between them of over 0.2 eV (0.87 on average) were 58% off, and 86% had the right sign. So rev-vdW-DF2 missed our pass mark (0.2 eV and 25%, with differences under 50% off and 85% right in sign). RPBE met it. Trends between faces are barely tested. No measured case had a halogen, a precursor or a large ligand, or was on Mo or a silicide.", "In all 26 whole reactions that were checked against tabulated enthalpies (of metal halides, carbonyls and RuO₄), all four methods put the way from the gaseous precursor to the film too far uphill, by a mean 1.6 to 1.9 eV a molecule (47% to 57% of the mean size). Their spread doesn't show this error, and how it's shared among the steps is unknown.", "A random 162 steps were searched again on PET-MAD alone, about three times as hard and from another seed. In rev-vdW-DF2 its top was over 0.1 eV lower (about 14% of a typical barrier) in 24, and that much higher in 11. Only 10 of the lower ones were converged saddles that lead to the products, and those were at most 0.5 eV lower.", "As a test of the program alone, VASP made r²SCAN+rVV10 single points on the same structures for 1099 steps of smaller fragments without spin. Its barriers differed from our DFT code's by a mean 0.004 eV (0.6% of their mean size), and by at most 0.03."], "top_above_the_reactants_eV": {"r²SCAN+rVV10": 0.87, "optB88-vdW": 0.98, "RPBE": 1.25}, "reaction_energy_eV": {"rev-vdW-DF2": 0.39, "r²SCAN+rVV10": 0.32, "optB88-vdW": 0.38, "RPBE": 0.16, "range": "0.23 eV, 74% of their mean size (0.07 eV without RPBE)", "signs": "agree"}, "rates": {"about": "By transition-state theory, at kT/h over the highest in free energy of the top and the two sides, with no tunnelling, diffusion or count of equivalent paths. Where two fragments meet, a constant is per site, and is to be multiplied by both coverages. The adsorbate's atoms vibrate harmonically on a rigid slab, with imaginary modes and those under 50 cm⁻¹ raised to that, which understates the entropy of what is loosely bound.", "°C": [200, 300, 400], "forward": {"rev-vdW-DF2_zero_point_change_to_the_top_eV": -0.03, "rev-vdW-DF2_prefactor_over_the_top_at_300_°C_per_s": "4.4e+12", "log10_rate_constant_per_s": {"rev-vdW-DF2": [2.8, 4.5, 5.7], "r²SCAN+rVV10": [3.6, 5.2, 6.3], "optB88-vdW": [2.5, 4.3, 5.6], "RPBE": [-0.3, 2.0, 3.6], "range": [3.9, 3.2, 2.7], "range_without_RPBE": [1.1, 0.9, 0.7]}}, "backward": {"rev-vdW-DF2_zero_point_change_to_the_top_eV": -0.03, "rev-vdW-DF2_prefactor_over_the_top_at_300_°C_per_s": "4.0e+11", "log10_rate_constant_per_s": {"rev-vdW-DF2": [5.9, 6.9, 7.6], "r²SCAN+rVV10": [6.0, 7.0, 7.7], "optB88-vdW": [5.6, 6.6, 7.4], "RPBE": [0.3, 2.3, 3.7], "range": [5.7, 4.7, 4.0], "range_without_RPBE": [0.4, 0.4, 0.3]}}}, "in_rev-vdW-DF2": {"apart": {"Mo((CH3)3CN)(N(CH3)2)*": "Mo to 2 Mo and 2 Si; N to 1 Mo (×2)", "Mo(N(CH3)2)*": "Mo to 1 Mo and 3 Si", "(CH3)3CN*": "N to 1 Mo and 2 Si"}, "along_the_path": {"before": {"eV_against_the_top_on_the_structures_mesh": -0.1, "parting_Mo1–C7_Å": 2.67, "bonded": "Mo to 2 Mo and 2 Si; N to 1 Mo and 2 Si; N to 1 Mo"}, "top": {"eV_against_the_top_on_the_structures_mesh": 0.0, "parting_Mo1–C7_Å": 3.06, "bonded": "Mo to 2 Mo and 2 Si; N to 1 Mo and 2 Si; N to 1 Mo"}}, "at_the_top": {"bonds_to_the_slab_Å": {"Mo1–Si(s)": [2.29, 2.35], "Mo1–Mo(s)": [2.79, 2.91], "N15–Si(s)": [1.85, 1.86], "N15–Mo(s)": [2.58], "N20–Mo(s)": [2.26]}, "own_bonds_Å": {"C2–C6": 1.53, "C6–C7": 1.53, "C6–C11": 1.54, "C6–N15": 1.5, "Mo1–N20": 2.12, "C16–N20": 1.47, "N20–C21": 1.48}, "bader_charge_e": -1.72, "bader_charges_e": {"Mo1": 0.18, "C2": 0.01, "C6": 0.35, "C7": -0.01, "C11": -0.0, "N15": -1.7, "C16": 0.32, "N20": -1.07, "C21": 0.26}, "work_function_eV": {"clean": 4.45, "with_it": 3.31}, "d_band_centre_of_the_bonded_atoms_when_clean_eV": -0.11, "largest_move_of_a_slab_atom_Å": 0.22, "wavenumbers_cm-1": "10i 41 58 68 90 95 112 147 171 192 219 223 239 245 254 270 283 296 326 365 385 442 481 491 501 620 774 879 885 908 920 938 999 1006 1017 1044 1105 1105 1148 1180 1197 1214 1296 1339 1362 1371 1394 1403 1405 1415 1417 1422 1427 1432 1438 1441 1449 2678 2852 2863 2886 2909 2920 2922 2924 2954 2965 2992 2993 2996 3000 3007", "structure_Å": "Mo1 0.00 0.00 1.76; C2 3.86 2.20 3.21; H3 4.76 2.67 2.79; H4 3.86 1.14 2.94; H5 3.91 2.28 4.31; C6 2.59 2.89 2.69; C7 1.36 2.25 3.33; H8 1.37 2.36 4.43; H9 1.41 1.14 3.13; H10 0.43 2.67 2.94; C11 2.61 4.38 3.07; H12 2.75 4.52 4.15; H13 3.46 4.88 2.56; H14 1.68 4.88 2.77; N15 2.53 2.76 1.21; C16 -1.66 -2.38 2.97; H17 -1.02 -3.09 2.42; H18 -2.66 -2.83 3.09; H19 -1.22 -2.23 3.98; N20 -1.74 -1.10 2.25; C21 -2.43 -0.13 3.12; H22 -3.52 -0.30 3.12; H23 -2.07 -0.19 4.17; H24 -2.29 0.90 2.74; Si(s) -0.55 1.29 -0.06; Si(s) 0.48 -1.59 0.09; Mo(s) -2.15 -0.94 0.04; Mo(s) 2.05 0.56 -0.05; Si(s) 3.87 2.52 -0.04; Si(s) 1.20 3.16 -0.04"}}, "run_times": ["a search for a fragment's poses with the learned potential PET-MAD (108 atoms): 1,205 s on 16 vCPUs (Intel Xeon).", "a search for a step's saddles with the learned potential PET-MAD (108 atoms): 2,842 s on 16 vCPUs (Intel Xeon).", "rev-vdW-DF2 search for a saddle and its ends in our DFT code, with the learned potential PET-MAD choosing the steps, 2 runs (108 atoms): 1,097 to 1,753 s each on 16 vCPUs (AMD EPYC, Intel Xeon).", "rev-vdW-DF2 relaxation of a slab in our DFT code (84 atoms): 23 s on 16 vCPUs (AMD EPYC).", "rev-vdW-DF2 single point on a slab in our DFT code, with a search for lower electronic states, 3 runs (84 to 108 atoms): 23 to 364 s each on 16 vCPUs (AMD EPYC).", "r²SCAN+rVV10 single point on a slab in our DFT code, with a search for lower electronic states, 2 runs (84 to 108 atoms): 89 to 285 s each on 16 vCPUs (AMD EPYC, Intel Xeon).", "optB88-vdW single point on a slab in our DFT code, with a search for lower electronic states, 2 runs (84 to 108 atoms): 34 to 66 s each on 16 vCPUs (AMD EPYC).", "RPBE single point on a slab in our DFT code, with a search for lower electronic states, 2 runs (84 to 108 atoms): 37 to 89 s each on 16 vCPUs (AMD EPYC, Intel Xeon).", "searches for saddles and their ends with a learned potential, and not DFT (108 atoms): 21 s on one shared H100.", "rev-vdW-DF2 force constants of an adsorbate by finite differences in our DFT code, 4 runs (108 atoms): 439 to 1,640 s each on 16 vCPUs (AMD EPYC, Intel Xeon)."]}